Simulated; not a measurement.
{"formula": "SnS2", "space_group": "R-3m", "property": "point defect", "of": {"defect": "Ni on Sn's site", "site": ["Sn", "6c", 0, 0, 0.4445]}, "method": {"name": "r²SCAN+rVV10 supercell at one k-point, searched from several starting structures in PBEsol, corrected for its size, and set against HSE06's band edges", "program": "VASP 6.6.1, with our DFT code for the band edges and the permittivity, and pydefect 0.10.1 for the correction", "known_error": "Twenty-nine levels of Ti to Cu, nearly all in tetrahedral semiconductors, were 0.2 eV from measured ones on average, but both in gaps of over 3.5 eV were 0.8 too high; formation energies were 0.5 eV off for Schottky and Frenkel pairs, nearly all in halides, and a like calculation of neutral oxygen vacancies was 0.8 eV off."}, "notes": ["Charges from +2 to −4 were calculated, in a supercell of 63 atoms whose images lie 9.7 Å apart. There, at one mean-value k-point, away from Γ, VASP relaxed 33 defect structures with PBEsol, and then, with r²SCAN+rVV10, the best at each charge that the defect held. A relaxation stops, often at its first step in the second functional, once it is predicted to gain under 4 meV more in the first or 8 meV in the second, and that gain is counted. One that runs out of steps may have up to 50 meV left. The size correction (after Kumagai and Oba) uses a static permittivity of 5.6 to 16.9 by axis. Of two sites it is on the one that is lowest at a charge of −2, by 0.08 eV in PBEsol. Its other charges were started only there, and on another site its levels may differ.", "The remaining notes are on the crystal's structure and ground state.", "The gap in r²SCAN+rVV10 is typically 20 to 30% too narrow, by our tests."], "caution": "Some of these results are doubtful; see the notes after them.", "values": {"host_band_gap_eV": 2.27, "stable_charges": [1, 0, -1], "further_charges_may_be_stable": true, "transition_levels": [{"charges": "+1/0", "above_valence_band_eV": null, "below_conduction_band_eV": null}, {"charges": "0/-1", "above_valence_band_eV": 1.73, "below_conduction_band_eV": 0.54}], "formation_energy_with_fermi_level_at_valence_band_top_eV": {"+2": 0.72, "+1": null, "0": 0.99, "-1": 2.72, "-2": 5.06}, "formation_energy_with_fermi_level_in_mid_gap_eV": 0.99, "growth_for_these_energies": {"favours_the_defect": "most", "chemical_potentials_from_elements_at_0_K_eV": {"Ni": -0.78, "Sn": -0.97}, "in_equilibrium_with": ["solid NiS₂ from the Materials Project"]}, "unpaired_electrons": {"+1": 1, "0": 0, "-1": 1}, "capture_of_a_carrier": {"charge_before": -1, "captures": "hole", "zero_phonon_line_eV": 1.73, "relaxation_energy_eV": 0.43, "mean_phonon_energy_meV": 25, "huang_rhys_factor": 17.5, "classical_barrier_to_nonradiative_capture_eV": 0.98, "emission_peak_if_radiative_eV": 1.3, "emission_width_at_300_K_eV": 0.36}}, "structure": {"cell": {"a": 3.661, "c": 53.699}, "sites": [["Sn", "3a", 0, 0, 0], ["Sn", "6c", 0, 0, 0.4445], ["S", "6c", 0, 0, 0.1385], ["S", "6c", 0, 0, 0.2494], ["S", "6c", 0, 0, 0.3606]], "relaxed_in": "r²SCAN+rVV10", "starting_structure": "a calculated one from the Materials Cloud three-dimensional crystals database, as copied in the data set Massive Atomic Diversity"}, "ground_state": {"method": "r²SCAN+rVV10", "program": "our DFT code", "energy_above_hull_meV_per_atom": 0, "magnetic_order": "none"}, "notes_on_the_results": {"notes": ["Aligned by the mean electrostatic potential, HSE06's valence-band top lies 0.39 eV below r²SCAN+rVV10's, and its conduction-band bottom 0.19 eV above r²SCAN+rVV10's, whose gap is 1.69 eV with the supercell's settings. These values leave out spin–orbit coupling, which hardly changes the ground state's gap. Unless it is said below, a deep level stays put while those edges move, so its depth changes by that edge's shift.", "It isn't clear whether one of its orbitals shifts with a band edge from r²SCAN to HSE06, which leaves its donor level (between 1.76 and 2.13 eV below the conduction-band bottom) unsettled.", "At a charge of −1, with one unpaired electron and 73% of the atoms' spin on one Ni, it has 6 S at 2.31 to 2.53 Å, where Sn had 6 S at 2.57 Å. At a charge of 0, it has 6 S at 2.34 Å, where Sn had 6 S at 2.57 Å. At a charge of +1, with one unpaired electron and 66% of the atoms' spin on one Ni and six S, it has 6 S at 2.32 Å, where Sn had 6 S at 2.57 Å.", "At a charge of +2 it or the atoms near it can rearrange, but the best such structure that was found misses being stable by 0.24 eV where it comes nearest: it has 6 S at 2.23 to 2.41 Å, where Sn had 6 S at 2.57 Å, and lies 0.4 Å off the site, and 2 S atoms have moved 0.7 to 0.8 Å towards the defect's site, and two S have formed a bond of 2.18 Å.", "At a charge of −1 the defect can capture a hole from the valence-band top, which frees 1.73 eV. The atoms then move, by 3.1 amu^½ Å in mass-weighted distance, and give 0.43 eV to phonons, so the emission peaks at 1.30 eV. Of that relaxation, 0.16 eV is the correction for the cell's size, mostly for the ions' polarisation beyond it. The motion and its forces are only those within the cell. By the forces that set off that motion, the phonons' mean energy is 25 meV, and so the Huang–Rhys factor is 17. That makes the band 0.24 eV wide at half its height in the cold, and 0.36 eV at 300 K. The two states' parabolas cross 0.98 eV up, which is the classical barrier to capture without light. Any error in HSE06's gap passes into these energies. Stiff modes rule the phonons' mean energy, so the Huang–Rhys factor is a lower bound. This isn't the light of a transition within Ni's own d or f shells, which wasn't calculated. In our tests in GaN, this method's emission peaks were 0.15 to 0.9 eV too low.", "Where Ni has a partly filled d or f shell, its levels are less sure, since r²SCAN misplaces such a shell. At a charge of +2 a state with two unpaired electrons lay lowest in PBEsol, but had some of its charge in a band. So the one that was kept, with no unpaired electrons, may be an excited state, and that charge more stable than it seems. Not every starting structure settled in the search for a distortion that traps a hole at a charge of −2, so a lower state at a charge of −1 may have been missed.", "These numbers aren't settled, and are only for information. With the Fermi level at the valence-band top, the formation energy came out at 0.48 eV at a charge of +1. Counted from the valence-band top, the runs put the level (+1/0) at 0.50 eV.", "At a charge of −2, where it isn't stable, the last carriers may be the band's own, which only so small a cell holds near the defect. Only the nearest neighbours are listed, so longer bonds may be left out."]}, "run_times": {"this_property": ["Our DFT code, r²SCAN single point, 2 runs (9 atoms): 4 s (49 k-points) and 8 s (200 k-points) on 4 vCPUs (AMD EPYC).", "Our DFT code, r²SCAN single point with band energies, 3 runs (9 atoms): from 6 s (49 k-points, bands at 28 k-points) to 8 s (49 k-points, bands at 39 k-points) on 4 vCPUs (AMD EPYC), summing to 21 s.", "Our DFT code, HSE06 single point with band energies (9 atoms, 49 k-points, bands at 2 k-points): 26 s on 16 vCPUs (AMD EPYC).", "Our DFT code, r²SCAN DFPT Γ-point phonons, permittivity and Born charges with their ground state (9 atoms, 100 k-points, further k-points of its own for the field's response): 23 s on 16 vCPUs (AMD EPYC).", "pydefect, finite-size charge corrections, 36 runs: 2 to 5 s each on 4 vCPUs, summing to 1.8 min.", "Its runs, timed or not, include those on the perfect crystal, and any on an element, but not those behind its hull of competing phases."]}}